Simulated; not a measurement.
{"formula": "BaAu2GaSn", "space_group": "P4/nmm", "property": "relaxed structure and formation energy", "method": {"name": "r²SCAN", "program": "our DFT code", "known_error": "On alloys and other crystals with few anions or none in our tests, it missed measured formation enthalpies by 0.05 eV per atom and volumes by 1.5% on average. Its competing phases and elements may have used any of our builds. Put on one zero, their energies agreed within 0.13 meV per atom in nine of ten, but about one magnetic run in fifty ended in another state."}, "notes": ["A learned potential took the relaxation's first steps, and DFT finished it. No distortion of lower symmetry was looked for, except any that an order of spins or orbitals brings, so the crystal may be unstable against one.", "The values with spin–orbit coupling rest on a further run, with no atom moved. All the others leave it out. In our tests on six compounds, our DFT code and VASP differed by 0.01 eV per atom on average in the coupling's effect on the formation energy.", "The hull is built from a list of measured and predicted phases of these elements, in the same method. Most of those were relaxed by a learned potential and then loosely by DFT, which in a few left the potential's cell as it was.", "In our tests the cohesive energies of 22 transition metals missed by 0.4 eV per atom on average, and a compound carries its elements' errors in proportion.", "The states at the Fermi level are averaged over about 0.1 eV.", "A label such as Au1 counts that element's sites, in the structure's order.", "The formation energy is relative to bcc Ba, fcc Au, α-Ga and grey Sn.", "r²SCAN puts grey tin, the reference for Sn, about 0.1 eV per atom too far below white tin, the metal (against the real difference in Mehl et al., arXiv:2010.07168). So a metal's formation energy can be about 0.1 eV too high for each Sn atom, as our fit to measured intermetallics also finds, with a wide scatter. That changes its energy above the hull only where elemental Sn is a competing phase."], "values": {"formation_energy_eV_per_atom": -0.63, "energy_above_hull_meV_per_atom": 3, "cohesive_energy_eV_per_atom": 3.63, "band_gap_eV": 0.0, "states_at_fermi_level_per_eV_per_atom": 0.46, "unenhanced_sommerfeld_coefficient_mJ_per_K2_per_mol_of_atoms": 1.07, "density_g_per_cm3": 9.73, "volume_Å3_per_atom": 24.56, "magnetic_order": "none", "formation_energy_with_spin_orbit_eV_per_atom": -0.642, "band_gap_with_spin_orbit_eV": 0.0, "states_at_fermi_level_with_spin_orbit_per_eV_per_atom": 0.45, "dimensions_of_bonding": 3, "is_polar": false, "nearest_neighbours_Å": {"Au–Ga": 2.65, "Au–Sn": 2.79, "Ba–Ga": 3.57}, "neighbours": {"Ba": "4 Ga at 3.57 Å, 4 Sn at 3.61 Å and 9 Au (8 at 3.66 and 1 at 3.87 Å) [1 more Sn at 4.25 Å]", "Au1": "4 Sn at 2.79 Å, 4 Au at 3.35 Å and 4 Ba at 3.66 Å", "Au2": "4 Ga at 2.65 Å, 1 Sn at 2.81 Å and 5 Ba (4 at 3.66 and 1 at 3.87 Å)", "Ga": "4 Au at 2.65 Å, 4 Ga at 3.35 Å and 4 Ba at 3.57 Å", "Sn": "5 Au (4 at 2.79 and 1 at 2.81 Å) and 4 Ba at 3.61 Å [1 more Ba at 4.25 Å]"}, "lowest_mixture_of_other_formulas": [{"formula": "BaAu2Ga2", "space_group": "P4/nmm", "share_of_atoms": 0.5, "formation_energy_eV_per_atom": -0.625, "structure_is_by_analogy": true}, {"formula": "BaAu2Sn2", "space_group": "P4/nmm", "share_of_atoms": 0.5, "formation_energy_eV_per_atom": -0.641}], "energy_above_that_mixture_meV_per_atom": 3}, "structure": {"origin_choice": 2, "cell": {"a": 4.742, "c": 10.922}, "sites": [["Ba", "2c", 0.25, 0.25, 0.2553], ["Au", "2a", 0.75, 0.25, 0], ["Au", "2c", 0.25, 0.25, 0.6092], ["Ga", "2b", 0.75, 0.25, 0.5], ["Sn", "2c", 0.25, 0.25, 0.8661]], "relaxed_in": "r²SCAN", "before_relaxation": {"source": "a calculated one from the Open Quantum Materials Database", "space_group": "P4/nmm", "origin_choice": 2, "cell": {"a": 4.807, "c": 10.978}, "sites": [["Ba", "2c", 0.25, 0.25, 0.2549], ["Au", "2a", 0.75, 0.25, 0], ["Au", "2c", 0.25, 0.25, 0.61], ["Ga", "2b", 0.75, 0.25, 0.5], ["Sn", "2c", 0.25, 0.25, 0.8661]]}}, "notes_on_the_results": {"notes": ["No lower state came from starting with parallel spins."]}, "run_times": {"relaxation_and_ground_state": ["The learned potential PET-MAD, first guess at the structure, which DFT may not use (10 atoms): 13 s on 4 vCPUs (AMD EPYC).", "Our DFT code, r²SCAN single point, 5 runs (10 atoms): from 11 s (128 k-points, light settings) to 28 s (384 k-points) on 4 vCPUs (AMD EPYC), summing to 93 s.", "Our DFT code, r²SCAN relaxation, 2 runs (10 atoms): 10 s (192 k-points, 4 steps) and 11 s (384 k-points, 5 steps) on 16 vCPUs (AMD EPYC).", "Our DFT code, r²SCAN single point with band energies (10 atoms, 196 k-points, bands at 101 k-points): 11 s on 16 vCPUs (AMD EPYC).", "Our DFT code, r²SCAN single point with density of states (10 atoms, 72 k-points, 576-point k-mesh for the density of states): 24 s on 4 vCPUs (AMD EPYC).", "Our DFT code, r²SCAN+SOC single point with density of states (10 atoms, 72 k-points, 576-point k-mesh for the density of states): 29 s on 16 vCPUs (AMD EPYC).", "Together these used 25 vCPU-minutes."]}}